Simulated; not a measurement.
{"formula": "CaAg2O4", "space_group": "I4_1/a", "property": "point defect", "of": {"defect": "Y on Ca's site"}, "method": {"name": "HSE06 supercell at one k-point, with the atoms held where r²SCAN left them after a search in PBEsol, and corrected for its size", "program": "VASP 6.6.1, with our DFT code for the band gap and the permittivities, and pydefect 0.10.1 for the correction"}, "notes": ["Charges from +1 to −1 were calculated, in a supercell of 70 atoms whose images lie 10.1 Å apart. There, at one mean-value k-point, away from Γ, VASP relaxed ten defect structures with PBEsol, and then, with r²SCAN, the best at each charge that the defect held. A relaxation stops, often at its first step in the second functional, once it is predicted to gain under 4 meV more in the first or 8 meV in the second, and that gain is counted. One that runs out of steps may have up to 50 meV left. The size correction (after Kumagai and Oba) uses a static permittivity of 10.5 to 13.5 by axis.", "Only the nearest neighbours are listed, so longer bonds may be left out.", "The remaining notes are on the crystal's structure and ground state.", "In our tests on oxides and fluorides of Cu or Ag that is beyond divalent, the gap in r²SCAN was typically 45 to 65% narrower than HSE06's, which may itself be too wide."], "caution": "Some of these results are doubtful; see the notes after them.", "values": {"host_band_gap_eV": 2.48, "stable_charges": [1, 0], "further_charges_may_be_stable": true, "transition_levels": [{"charges": "+1/0", "above_valence_band_eV": null, "below_conduction_band_eV": null}]}, "structure": {"origin_choice": 2, "cell": {"a": 5.939, "c": 10.056}, "sites": [["Ag", "8c", 0, 0, 0], ["Ca", "4b", 0, 0.25, 0.625], ["O", "16f", 0.1488, 0.0456, 0.8233]], "relaxed_in": "r²SCAN", "starting_structure": "a calculated one from the Materials Project"}, "ground_state": {"method": "r²SCAN", "program": "our DFT code", "energy_above_hull_meV_per_atom": 0, "magnetic_order": "none"}, "notes_on_the_results": {"notes": ["VASP then ran HSE06 on two of the defect's structures and on the perfect cell, with the atoms held. Those are the states that were stable in r²SCAN or might become so, and the hybrid hasn't tested any other charge. The valence-band top is the perfect cell's highest level, moved by r²SCAN's step from its k-point to the true top, and the gap of 2.5 eV is HSE06's by our DFT code.", "A carrier is widely spread in the hybrid. In so small a cell its exchange with itself and the size correction then make its level too deep, so that isn't settled.", "As the Fermi level rises through the gap, the defect's charge goes from +1 to 0. (+1/0) isn't settled, and came out 2.30 eV above the valence-band top and 0.18 eV below the conduction-band bottom. No negative state was found to be stable in the gap (but no starting structure put a second electron into the first one's distortion).", "Counting from the valence-band top, the study from r²SCAN's energies, in the same gap, has (+1/0) at 2.22 eV. That study's energy at a charge of 0 isn't plain r²SCAN's, whose self-interaction tends to spread a carrier. The trapped electron's energy is taken from its orbital, as calculated in the same structure without that carrier. Not all of that study's levels are settled.", "At a charge of +1, it has 8 O at 2.38 to 2.44 Å, where Ca had 8 O at 2.47 to 2.50 Å. At a charge of 0, with one unpaired electron and 41% of the atoms' spin on one Ag, it has 8 O at 2.33 to 2.46 Å, where Ca had 8 O at 2.47 to 2.50 Å.", "At a charge of 0 a carrier has a wide orbital, which in so small a cell gains up to 0.15 eV too much by exchange with itself, so it may be bound that much less.", "At a charge of −1 the extra electrons spread widely from each of the search's usual starting structures that settled in PBEsol, whose conduction band lies too low. So four distorted starting structures were relaxed again at a k-point where that band lies 0.23 eV higher. None gave a settled structure with those electrons localised in the gap. A DX centre isn't ruled out.", "HSE06 often makes so wide a gap too narrow, by a few tenths of an eV or, in the widest, by over 2 eV, so levels may lie further from one edge or both than is given, and one just inside the true gap may be missed.", "The remaining notes are on the crystal's structure and ground state.", "Learned potentials relaxed some other structures of this formula and put them higher, and DFT didn't calculate them, so one may still be lower."], "on_the_method": {"known_error": "Twenty donors' levels were 0.13 eV from measured ones on average, but the eight deeper than 0.1 eV were 0.3 off and the worst 1.2."}}, "run_times": {"this_property": ["Our DFT code, r²SCAN single point (14 atoms, 4×4×4 k-mesh): 6 s on 4 vCPUs (Intel Xeon Platinum 8488C).", "Our DFT code, HSE06 single point with band energies (14 atoms, 5×5×5 k-mesh, bands at 2 k-points): 89 s on 16 vCPUs (Intel Xeon).", "Our DFT code, r²SCAN single point with band energies (14 atoms, 5×5×5 k-mesh, bands at 4 k-points): 15 s on 4 vCPUs (Intel Xeon).", "Our DFT code, r²SCAN DFPT Γ-point phonons, permittivity and Born charges with their ground state (14 atoms, 128 k-points, further k-points of its own for the field's response): 41 s on 16 vCPUs (AMD EPYC).", "pydefect, finite-size charge corrections, 17 runs: 2 to 3 s each on 4 vCPUs (AMD EPYC), summing to 43 s.", "Its runs, timed or not, include those on the perfect crystal, and the semilocal search for the defect's structures."]}}